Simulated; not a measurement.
{"formula": "TlCu2S2", "space_group": "I4/mmm", "property": "surface energy and work function", "of": {"face": "(1 0 3)", "termination": "Cu, with S at 0.56 Å beneath it as cut"}, "method": {"name": "r²SCAN on a slab", "program": "dft", "known_error": "In our r²SCAN tests, work functions were 0.2 eV too low on average and up to 0.7 (37 faces of 16 crystals), and five elements' mean surface energies within 21% of measurement; compounds' are untested."}, "notes": ["The surface stress is rough: in our test on one face of a metal, it went from 0.8 to 1.9 N/m with the mesh and the thickness.", "The cut breaks 12.0 Tl–S (3.34 Å), 6.0 Cu–Cu (2.66 Å), 6.0 Cu–S (2.33 Å) and 3.0 Tl–Tl (3.76 Å) bonds per nm², for the two new faces together.", "The slab is bare and stoichiometric. A learned potential (PET-OMat) chose its cut and starting positions, from which r²SCAN relaxed it. A reconstruction may have been missed, and no other thickness was tried.", "The values leave out spin–orbit coupling."], "caution": "Some of these results are doubtful; see the notes after them.", "structure": {"cell": {"a": 3.759, "c": 13.615}, "sites": [["Tl", "2a", 0, 0, 0], ["Cu", "4d", 0, 0.5, 0.25], ["S", "4e", 0, 0, 0.3517]], "relaxed_in": "r²SCAN", "starting_structure": "a measured one from the Crystallography Open Database", "slab": {"atoms": 25, "thickness_A": 14.5, "surface_cell": {"a": 3.76, "b": 9.04, "gamma": 102.0}}}, "values": {"surface_energy_J_per_m2": 0.32, "work_function_eV": 4.88, "tensile_surface_stress_averaged_over_directions_N_per_m": 0.0, "outer_atoms_move_out_from_slab_middle_A": {"Cu": -0.54}}, "ground_state": {"method": "r²SCAN", "program": "dft", "energy_above_hull_meV_per_atom": 0, "magnetic_order": "none"}, "notes_on_the_results": {"notes": ["The atoms of so soft a crystal can stay where the learned potential left them, with forces under the limit, so the outer atoms' moves are unsure."]}, "run_times": {"this_property": ["The learned potential PET-OMat, first guess at the structure, which DFT may not use (5 atoms): 8 s on 4 vCPUs (Intel Xeon).", "The learned potential PET-OMat, screening and relaxations of candidate slabs, 3 runs (at most 112 atoms): from 38 s (1 face) to 2.1 min (12 faces) on 16 vCPUs, summing to 3.7 min.", "r²SCAN relaxation in a fixed cell, 4 runs (cell with vacuum): from 13 s (20 atoms, 49 k-points, 3 steps) to 56 s (40 atoms, 25 k-points, 5 steps) on 16 vCPUs (AMD EPYC), summing to 2.1 min.", "r²SCAN single point, 6 runs: from 15 s (20 atoms, 121 k-points, cell with vacuum) to 60 s (40 atoms, 64 k-points, cell with vacuum) on 16 vCPUs (AMD EPYC), summing to 3.2 min.", "r²SCAN single point, 2 runs (5 atoms): 66 s (2,160 k-points) and 78 s (2,070 k-points) on 4 vCPUs (Intel Xeon).", "Together these used 2.6 vCPU-hours.", "These runs were for 4 cuts of its faces together."]}}